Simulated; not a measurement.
{"material": "amorphous SiO₂/largely crystalline HfO₂ with an oxide layer of 75% Sn and 25% Ce", "family": "dipole layers between amorphous silica and largely crystalline hafnia", "design": {"dopant": "Sn", "codopant": "Ce", "share": 25}, "added_cations_1e14_per_cm2": {"Ce": 1.81, "Sn": 5.44}, "method": "Learned potentials made this structure. NEP89 quenched the two films, and PET-MAD relaxed them, and then, with every mass set to 25 u, melted the middle of the stack at 5000 K, held it at 3200 K for 4.5 ps, cooled it to 1400 K in 9 ps and then to 100 K, and relaxed it. r²SCAN at 500 eV (PAW, Γ point, dipole correction) then relaxed it for up to 12 steps, towards 0.12 eV/Å. Atoms tagged 0 stayed where the potentials put them, and those tagged 2 moved as one body. The undoped stacks' and crystalline oxides' values were calculated beforehand in the DFT code, with the same PAW files. A threshold shift is the vacuum step of a blank, which is the same stack with a layer of HfO₂, less this stack's.", "check_against_measurements": "This method missed its check: for six elements, differences between mean shifts were 0.32 V off, where 0.25 was allowed and predicting no change gives 0.44. That supports a large change's direction, and not its size. The other quantities are unchecked. No measured shift was compared for Ce. No measured shift was compared for Sn.", "limits": "There is no silicon channel, gate metal or fixed charge, and the layer was put at the interface by hand. The potentials have no explicit long-range electrostatics. PET-MAD's energies favour large dipoles more than r²SCAN's do, so it probably exaggerates differences between layers. The slab's free faces can set its gap. The melt's height is fixed by an assumed volume for each oxide, which the added thickness mostly repeats.", "note": "This is one small glass. Its step scatters from glass to glass by 0.6 to 1.2 V, depending on the layer, so only the mean of many is a prediction. A state's shares are as the DFT code divides it among the atoms, and another division would give other shares.", "zero_of_the_shifts": "The blank only adds HfO₂ to HfO₂, which should shift nothing, yet its vacuum step lies 0.26 ± 0.05 V from that of the stack with no layer, for an unknown cause. So the zero of these shifts is unsure by about that much, and those from the blank were mostly more negative than the measured ones. This layer's mean shift is negative from the blank and positive from the stack with no layer, so the calculation doesn't show which way it moves a threshold.", "threshold_shift_of_all_cells_V": {"mean": -0.17, "standard_error": 0.061, "cells": 120, "mean_from_the_stack_with_no_layer": 0.108}, "r2SCAN": {"vacuum_step_hafnia_less_silica_eV": -1.352, "slab_gap_eV": 1.403, "highest_filled_state_shares": {"O": 0.95, "Si": 0.01, "Hf": 0.03, "Sn": 0.01, "Ce": 0.0}, "lowest_empty_state_shares": {"O": 0.03, "Si": 0.0, "Hf": 0.0, "Sn": 0.0, "Ce": 0.97}, "threshold_shift_V": -0.288, "largest_force_left_eV_per_angstrom": 1.248, "dopants": {"Ce": {"effective_coordination_number": 3.45, "oxygen_bond_angstrom": 2.096, "share_of_its_oxygens_on_Si": 0.38, "share_of_its_oxygens_on_Hf": 0.38}, "Sn": {"effective_coordination_number": 4.71, "oxygen_bond_angstrom": 2.007, "share_of_its_oxygens_on_Si": 0.32, "share_of_its_oxygens_on_Hf": 0.52}}, "Si_O_Si_bridges": 39, "oxygens_on_one_Si": 18, "O_O_bonds": 0}, "HSE06_on_that_structure": {"vacuum_step_hafnia_less_silica_eV": -1.428, "slab_gap_eV": 2.969}, "structure_from_the_learned_potentials": {"cell_angstrom": [10.5, 10.5, 29.0], "elements": "O O Si O Si O Si O O O O Si O Si O O Si O O O O O O Si O O O O Si O O O Si Si Si O O Si O O Si O Si O O Si Si O O Si O Si Si O Si Si O O O O O O O O O O O Si O O Si Si O O Hf Hf O O O Hf Hf O O O O Hf Hf O Hf O Hf Hf O O O O O O O Hf Hf O O O O O O O O O Hf Hf O O O Hf Hf O O Hf O Hf O O O O Hf O Hf Hf O Hf Hf O O O O O Hf O Hf O O O O O Sn O Sn O Sn O Sn Sn O O O O Ce O O O O O O Ce O Sn", "tags": "000011001110110101010000001100001000010110110011101011110100011001001010111221221112122122212111212211112111122112121222212221112221122212121221111111111111111111111111", "positions_angstrom": [[2.664, 7.051, 7.412], [5.564, 3.476, 7.883], [6.219, 0.589, 6.913], [2.446, 10.055, 8.823], [4.606, 3.888, 11.885], [6.923, 9.71, 9.849], [6.163, 3.412, 6.383], [1.375, 8.033, 5.379], [2.66, 10.334, 13.403], [7.138, 6.668, 10.122], [9.861, 7.015, 11.995], [8.824, 4.387, 7.201], [3.622, 5.048, 12.376], [5.567, 1.305, 12.046], [7.292, 1.156, 8.025], [10.144, 4.019, 12.241], [5.41, 6.345, 5.889], [3.991, 7.008, 9.842], [6.736, 7.254, 5.58], [10.456, 10.401, 9.768], [0.376, 8.959, 7.63], [8.032, 5.595, 7.881], [9.531, 3.603, 8.441], [0.558, 3.048, 8.463], [3.46, 4.846, 8.462], [6.916, 9.828, 6.179], [1.476, 7.892, 16.429], [5.868, 1.394, 10.448], [0.179, 8.973, 6.032], [4.008, 6.889, 5.195], [3.392, 2.081, 8.483], [5.607, 4.732, 5.565], [0.654, 2.894, 11.644], [7.649, 8.38, 6.371], [3.836, 6.4, 8.339], [9.908, 4.815, 6.06], [5.872, 1.86, 5.916], [9.593, 0.462, 11.002], [5.21, 6.528, 7.488], [1.141, 8.221, 10.194], [6.468, 10.141, 19.131], [7.77, 8.082, 7.981], [6.648, 3.196, 13.744], [9.678, 6.816, 9.352], [9.162, 8.438, 5.733], [3.307, 0.58, 7.861], [8.139, 6.806, 8.89], [8.924, 9.866, 11.926], [0.022, 1.4, 11.924], [0.934, 4.253, 5.955], [5.166, 10.298, 12.497], [4.21, 3.451, 8.747], [7.139, 0.798, 9.617], [3.826, 10.394, 16.23], [0.982, 9.396, 9.069], [3.952, 9.4, 13.228], [0.987, 2.714, 5.333], [4.652, 3.738, 10.286], [1.383, 4.032, 7.484], [1.86, 5.415, 5.321], [4.829, 0.07, 7.609], [0.998, 2.979, 10.038], [8.462, 1.386, 10.316], [2.594, 0.757, 6.406], [7.766, 3.491, 6.401], [6.854, 1.782, 12.918], [0.278, 0.039, 5.526], [2.464, 6.873, 5.792], [6.02, 4.234, 12.649], [0.528, 1.597, 7.715], [0.167, 6.934, 10.6], [1.073, 1.298, 6.185], [2.204, 6.799, 19.9], [9.917, 1.492, 17.85], [9.125, 5.065, 19.646], [2.518, 8.747, 23.384], [1.047, 8.75, 21.991], [2.396, 5.62, 17.737], [9.018, 8.758, 21.783], [2.52, 1.745, 23.384], [3.605, 5.301, 19.571], [2.786, 0.243, 18.907], [4.79, 4.985, 17.88], [1.372, 10.498, 23.805], [10.058, 0.074, 20.189], [2.519, 5.243, 23.382], [10.435, 3.496, 22.268], [10.304, 3.501, 20.14], [7.772, 5.249, 23.368], [3.817, 6.996, 23.754], [5.182, 6.998, 22.278], [9.353, 8.818, 19.606], [3.816, 10.496, 23.759], [2.674, 2.404, 15.606], [1.903, 7.408, 13.264], [0.938, 0.196, 15.738], [9.018, 1.748, 21.786], [6.706, 7.535, 16.312], [1.05, 5.246, 21.985], [5.18, 10.497, 22.281], [9.113, 1.847, 19.619], [3.88, 8.325, 11.982], [3.738, 8.318, 17.816], [2.659, 3.423, 19.069], [3.764, 8.751, 21.798], [1.222, 5.064, 15.023], [6.067, 10.133, 17.532], [5.015, 3.618, 20.17], [1.242, 8.844, 18.862], [6.294, 8.748, 21.985], [5.183, 3.496, 22.278], [2.196, 9.83, 17.138], [10.037, 6.959, 20.106], [6.296, 1.746, 21.992], [7.396, 8.851, 19.415], [10.437, 6.998, 22.267], [3.276, 8.54, 19.771], [9.069, 7.001, 23.736], [6.626, 10.495, 23.803], [7.771, 8.749, 23.37], [9.022, 5.249, 21.783], [5.095, 8.715, 16.399], [1.372, 3.498, 23.805], [9.067, 0.0, 23.747], [3.768, 1.744, 21.798], [4.91, 2.219, 17.925], [8.353, 6.635, 16.837], [7.525, 5.602, 18.389], [7.774, 1.746, 23.374], [10.434, 0.0, 22.271], [3.816, 3.493, 23.754], [0.936, 6.924, 18.212], [3.735, 1.884, 19.529], [6.296, 5.249, 21.984], [6.627, 3.501, 23.799], [1.374, 6.995, 23.799], [4.705, 7.034, 20.13], [9.067, 3.499, 23.739], [9.936, 4.224, 14.182], [3.768, 5.243, 21.798], [6.171, 1.548, 16.408], [1.05, 1.748, 21.989], [6.628, 6.999, 23.798], [5.104, 10.291, 20.058], [10.042, 5.48, 17.886], [7.366, 0.945, 19.33], [8.773, 8.287, 13.025], [1.859, 2.805, 12.733], [9.603, 1.01, 16.018], [9.449, 8.045, 17.703], [2.802, 6.661, 11.644], [7.35, 2.886, 17.154], [0.74, 7.069, 14.767], [1.763, 1.408, 14.155], [1.293, 5.786, 10.718], [9.33, 6.058, 15.093], [6.918, 7.885, 12.72], [7.775, 0.599, 15.589], [3.085, 4.12, 16.485], [4.348, 2.325, 12.363], [7.814, 3.503, 19.826], [9.884, 8.599, 14.575], [4.552, 8.623, 14.499], [10.416, 2.329, 14.737], [8.024, 3.755, 14.336], [5.938, 8.206, 10.895], [5.602, 2.826, 14.967], [6.32, 3.874, 18.542]]}, "structure_after_r2SCAN": {"cell_angstrom": [10.5, 10.5, 29.0], "elements": "O O Si O Si O Si O O O O Si O Si O O Si O O O O O O Si O O O O Si O O O Si Si Si O O Si O O Si O Si O O Si Si O O Si O Si Si O Si Si O O O O O O O O O O O Si O O Si Si O O Hf Hf O O O Hf Hf O O O O Hf Hf O Hf O Hf Hf O O O O O O O Hf Hf O O O O O O O O O Hf Hf O O O Hf Hf O O Hf O Hf O O O O Hf O Hf Hf O Hf Hf O O O O O Hf O Hf O O O O O Sn O Sn O Sn O Sn Sn O O O O Ce O O O O O O Ce O Sn", "tags": "000011001110110101010000001100001000010110110011101011110100011001001010111221221112122122212111212211112111122112121222212221112221122212121221111111111111111111111111", "positions_angstrom": [[2.664, 7.051, 7.412], [5.564, 3.476, 7.883], [6.219, 0.589, 6.913], [2.446, 10.055, 8.823], [4.709, 4.006, 11.854], [6.999, 9.782, 9.844], [6.163, 3.412, 6.383], [1.375, 8.033, 5.379], [2.843, 10.544, 13.184], [7.203, 6.712, 10.135], [9.932, 7.151, 12.015], [8.824, 4.387, 7.201], [3.799, 5.229, 12.41], [5.735, 1.43, 12.076], [7.292, 1.156, 8.025], [10.193, 4.016, 12.102], [5.41, 6.345, 5.889], [4.084, 7.021, 9.819], [6.736, 7.254, 5.58], [10.434, 10.32, 9.778], [0.376, 8.959, 7.63], [8.032, 5.595, 7.881], [9.531, 3.603, 8.441], [0.558, 3.048, 8.463], [3.46, 4.846, 8.462], [6.916, 9.828, 6.179], [1.968, 7.932, 16.116], [5.98, 1.505, 10.466], [0.179, 8.973, 6.032], [4.008, 6.889, 5.195], [3.392, 2.081, 8.483], [5.607, 4.732, 5.565], [0.735, 2.897, 11.567], [7.649, 8.38, 6.371], [3.836, 6.4, 8.339], [9.908, 4.815, 6.06], [5.872, 1.86, 5.916], [9.639, 0.493, 10.998], [5.21, 6.528, 7.488], [1.228, 8.187, 10.148], [6.941, 9.982, 18.824], [7.77, 8.082, 7.981], [6.862, 3.479, 13.618], [9.722, 6.798, 9.376], [9.162, 8.438, 5.733], [3.307, 0.58, 7.861], [8.191, 6.806, 8.884], [8.866, 9.962, 11.937], [0.157, 1.394, 11.867], [0.934, 4.253, 5.955], [5.401, 10.411, 12.564], [4.21, 3.451, 8.747], [7.222, 0.868, 9.625], [4.686, 10.762, 15.782], [0.996, 9.381, 9.059], [4.073, 9.53, 13.115], [0.987, 2.714, 5.333], [4.637, 3.787, 10.283], [1.383, 4.032, 7.484], [1.86, 5.415, 5.321], [4.829, 0.07, 7.609], [1.084, 2.982, 9.981], [8.563, 1.465, 10.282], [2.594, 0.757, 6.406], [7.766, 3.491, 6.401], [7.01, 1.989, 12.926], [0.278, 0.039, 5.526], [2.464, 6.873, 5.792], [6.174, 4.406, 12.468], [0.528, 1.597, 7.715], [0.228, 6.944, 10.62], [1.073, 1.298, 6.185], [2.748, 6.764, 19.516], [10.135, 1.108, 17.431], [9.59, 5.036, 19.297], [3.035, 8.761, 23.018], [1.565, 8.764, 21.625], [2.818, 5.545, 17.304], [9.536, 8.772, 21.418], [3.037, 1.759, 23.018], [4.083, 5.219, 19.16], [3.156, 0.642, 18.284], [5.22, 4.901, 17.399], [1.89, 10.512, 23.439], [10.7, 0.038, 19.839], [3.036, 5.257, 23.016], [10.953, 3.51, 21.902], [10.771, 3.488, 19.748], [8.29, 5.263, 23.002], [4.334, 7.01, 23.388], [5.699, 7.012, 21.912], [9.628, 8.916, 19.312], [4.333, 10.51, 23.393], [3.046, 2.81, 15.359], [2.022, 7.665, 13.026], [1.459, 0.291, 15.497], [9.536, 1.762, 21.42], [7.241, 7.619, 15.842], [1.568, 5.26, 21.619], [5.697, 10.511, 21.915], [9.66, 1.78, 19.237], [4.024, 8.51, 11.816], [4.458, 8.527, 17.382], [3.06, 3.502, 19.218], [4.282, 8.765, 21.432], [1.524, 5.265, 14.61], [6.704, 10.187, 17.246], [5.556, 3.697, 19.79], [2.111, 8.884, 18.426], [6.812, 8.763, 21.619], [5.7, 3.51, 21.912], [2.854, 9.931, 16.781], [10.504, 7.055, 19.732], [6.814, 1.76, 21.626], [7.696, 8.54, 18.974], [10.955, 7.012, 21.901], [3.951, 8.448, 19.404], [9.587, 7.015, 23.37], [7.144, 10.509, 23.437], [8.289, 8.763, 23.004], [9.54, 5.264, 21.417], [5.72, 8.893, 15.939], [1.889, 3.512, 23.439], [9.585, 0.014, 23.381], [4.286, 1.758, 21.432], [5.516, 2.132, 17.776], [8.802, 6.781, 16.661], [7.957, 5.57, 18.047], [8.291, 1.76, 23.008], [10.951, 0.014, 21.905], [4.334, 3.507, 23.388], [1.449, 6.993, 17.922], [4.187, 1.976, 19.254], [6.814, 5.263, 21.618], [7.144, 3.515, 23.433], [1.892, 7.009, 23.434], [5.266, 6.99, 19.756], [9.584, 3.513, 23.373], [10.204, 4.283, 14.026], [4.286, 5.258, 21.432], [6.414, 1.521, 16.004], [1.568, 1.763, 21.623], [7.146, 7.013, 23.432], [5.524, 10.231, 19.66], [10.476, 5.592, 17.555], [8.103, 0.468, 19.364], [8.874, 8.416, 13.109], [1.988, 2.964, 12.585], [9.897, 0.69, 15.567], [9.988, 8.198, 17.431], [2.927, 6.789, 11.513], [7.793, 2.738, 16.756], [0.955, 7.282, 14.558], [2.13, 1.656, 14.073], [1.366, 5.808, 10.788], [9.662, 6.253, 14.845], [7.028, 7.931, 12.856], [8.025, 0.466, 15.11], [3.604, 4.669, 15.651], [4.514, 2.458, 12.414], [8.324, 3.397, 19.343], [10.124, 8.925, 14.513], [4.5, 8.608, 14.373], [10.652, 2.356, 14.594], [8.254, 4.055, 14.143], [6.118, 8.294, 10.973], [5.841, 3.21, 14.867], [6.793, 3.806, 18.083]]}, "run_times": ["melt and quench of 2 cells with the learned potential PET-MAD, 64 runs (168 atoms): 2,030 to 7,468 s each on 4 vCPUs (AMD EPYC, Intel Xeon).", "r²SCAN relaxation, 128 runs (168 atoms): 374 to 7,427 s each on 16 vCPUs (AMD EPYC, Intel Xeon).", "HSE06 single point, 3 runs (168 atoms): 549 to 1,929 s each on 16 vCPUs (AMD EPYC, Intel Xeon)."]}